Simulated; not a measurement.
{"formula": "SrCrSeO6", "space_group": "C2", "property": "dielectric response", "method": {"name": "r²SCAN finite displacements for the vibrations and the Born charges, by forces and Berry phases, and HSE06 perturbation theory for the electronic permittivity, at 0 K, in its magnetic order and averaged over that order's domains", "program": "dft", "known_error": "In our tests of this method on magnetic insulators in which HSE06 gave a value, most of them with a U, the electronic permittivity was typically 5% from the measured one (12 crystals, whose mean errors reached 10%), and the static one typically 7% (15, many measured at room temperature, whose mean errors reached 21%)."}, "notes": ["Perturbation theory here doesn't take r²SCAN with spin, so the electronic permittivity is HSE06's, on the same structure.", "The indices and the reflectance, at normal incidence, hold well below the gap and above the vibrations, and the polarisability is by Clausius and Mossotti's relation. A single permittivity is a mean over directions, and the single index and the reflectance follow from the mean electronic permittivity. The principal indices are listed lowest first, and the birefringence is their spread.", "Tensors have x along a and y in the plane of a and b, and a Born tensor is that of the atom at its site's listed position, with a row for each direction of the field. An element's sites are numbered in the structure's order.", "The listed frequencies are harmonic, at Γ and transverse, with each degenerate set given once. Stability away from Γ wasn't calculated.", "The static permittivity is for a cell that keeps its shape, so it leaves out any part from a piezoelectric strain.", "The remaining notes are on the crystal's structure and ground state.", "r²SCAN can choose the wrong magnetic order, or give one to a crystal that really has none."], "caution": "Some of these results are doubtful; see the notes after them.", "structure": {"cell": {"a": 5.018, "b": 8.44, "c": 5.384, "beta": 91.48}, "sites": [["Sr", "2a", 0, 0, 0], ["Cr", "2b", 0, 0.6734, 0.5], ["Se", "2b", 0, 0.33, 0.5], ["O", "4c", 0.1173, 0.4889, 0.6909], ["O", "4c", 0.1805, 0.1914, 0.6916], ["O", "4c", 0.2051, 0.8041, 0.6961]], "relaxed_in": "r²SCAN", "starting_structure": "a calculated one from the Alexandria database"}, "values": {"static_permittivity": 12.1, "electronic_permittivity": 3.87, "ionic_permittivity": 8.2, "refractive_index": 1.97, "principal_refractive_indices": [1.73, 2.043, 2.106], "birefringence": 0.375, "reflectance_below_the_gap": 0.106, "electronic_polarisability_Å3_per_formula_unit": 13.3, "static_permittivity_tensor": [[17.0, 0, 0.67], [0, 12.1, 0], [0.67, 0, 7.13]], "electronic_permittivity_tensor": [[4.42, 0, 0.14], [0, 4.18, 0], [0.14, 0, 3.01]], "born_charges_e": [{"site": "Sr", "mean": 2.77, "tensor": [[2.38, 0, 0.22], [0, 2.43, 0], [0.02, 0, 3.5]]}, {"site": "Cr", "mean": 3.66, "tensor": [[4.88, 0, 0.33], [0, 4.0, 0], [0.26, 0, 2.09]]}, {"site": "Se", "mean": 4.77, "tensor": [[6.29, 0, -0.77], [0, 5.69, 0], [0.29, 0, 2.32]]}, {"site": "O1", "mean": -1.89, "tensor": [[-1.63, 0.34, -0.32], [0.14, -2.75, 0.16], [-0.5, 0.01, -1.3]]}, {"site": "O2", "mean": -1.86, "tensor": [[-2.73, 0.39, 0.54], [0.13, -1.54, 0.23], [0.2, 0.4, -1.32]]}, {"site": "O3", "mean": -1.84, "tensor": [[-2.42, -0.66, -0.12], [-0.84, -1.78, -0.53], [0.02, -0.47, -1.33]]}], "infrared_active_frequencies_cm-1": [124, 129, 151, 197, 215, 252, 281, 324, 336, 365, 379, 424, 432, 476, 526, 527, 553, 559, 596, 650, 680, 706, 718, 722], "permittivity_that_each_adds": [1.0, 0.35, 1.04, 0.81, 0.26, 0.0, 0.16, 0.03, 1.32, 0.59, 0.26, 0.06, 1.0, 0.28, 0.46, 0.06, 0.21, 0.02, 0.05, 0.0, 0.17, 0.05, 0.0, 0.01], "other_optical_frequencies_cm-1": [], "highest_polar_longitudinal_frequency_cm-1": 769}, "ground_state": {"method": "r²SCAN", "program": "dft", "energy_above_hull_meV_per_atom": 125, "magnetic_order": "antiferromagnetic"}, "notes_on_the_results": {"notes": ["Of the 8.20 that the ions add to the mean permittivity, 1.32 comes from the vibration at 336 cm⁻¹ (kinetic energy 69% O and 25% Cr), 1.04 from that at 151 cm⁻¹ (59% Sr and 32% O) and 1.00 from that at 432 cm⁻¹ (89% O). The lowest vibration that adds 0.1 or more is at 124 cm⁻¹ (71% Sr and 14% O), and adds 1.00. The polar vibrations' mean frequency, weighted by what each adds and taken over inverse squares, is 208 cm⁻¹.", "The lowest optical vibration's kinetic energy is 71% Sr and 14% O, and the highest one's 98% O.", "Where the gap without exact exchange is narrow or closed, as it is here, HSE06's electronic permittivity can be far off.", "For comparison, the crystal was relaxed again and calculated wholly in PBEsol, with a U of 2.8 eV on Cr. Its volume there is 0.5% smaller. Its gap on the k-mesh is then 1.11 eV. That gives a mean electronic permittivity of 4.70 and a static one of 13.2, with the lowest vibration at 121 cm⁻¹. That relaxation, and any run in PBEsol with phonons or Berry phases, count in this record's times, but not in its values.", "The remaining notes are on the crystal's structure and ground state.", "Without a U, the gap in r²SCAN of a compound with moments on an open d shell can be several times too narrow."]}, "run_times": {"this_property": ["r²SCAN finite-difference Γ-point phonons with their ground state (18 atoms, 108 k-points, spin-polarised): 21 min on 16 vCPUs (Intel Xeon).", "r²SCAN single point with Berry-phase polarisation, 55 runs (18 atoms, 200 k-points, spin-polarised): 40 s to 1.7 min each on 16 vCPUs (Intel Xeon), summing to 57 min.", "HSE06 single point (18 atoms, 45 k-points, spin-polarised): 2.4 min on 16 vCPUs (Intel Xeon).", "HSE06 DFPT permittivity and Born charges with their ground state (18 atoms, 45 k-points, further k-points of its own for the field's response, spin-polarised): 8.2 min on 32 vCPUs (Intel Xeon).", "PBEsol+U single point, 4 runs (18 atoms, spin-polarised): from 25 s (24 k-points, light settings) to 40 s (48 k-points) on 4 vCPUs (Intel Xeon), summing to 2.1 min.", "PBEsol+U search for the lowest filling of the orbitals, 2 runs (18 atoms, 12 k-points, spin-polarised, light settings): 22 to 57 s each on 4 vCPUs (Intel Xeon).", "PBEsol+U relaxation, 2 runs (18 atoms, spin-polarised): 23 s (48 k-points, 9 steps) and 69 s (200 k-points, 2 steps) on 16 vCPUs (Intel Xeon).", "PBEsol+U single point with band energies, 3 runs (18 atoms, 200 k-points, spin-polarised): from 49 s (bands at 15 k-points) to 83 s (bands at 186 k-points) on 16 vCPUs (Intel Xeon), summing to 3.5 min.", "PBEsol+U DFPT Γ-point phonons, permittivity and Born charges with their ground state (18 atoms, 120 k-points, further k-points of its own for the field's response, spin-polarised): 14 min on 16 vCPUs (Intel Xeon).", "Together these used 31 vCPU-hours."]}}